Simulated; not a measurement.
{"formula": "KTcO4", "space_group": "I4_1/a", "property": "point defect", "of": {"defect": "Mo on Tc's site"}, "method": {"name": "r²SCAN supercell at one k-point, searched from several starting structures in PBEsol, relaxed in VASP, given its energies by single points in our DFT code, corrected for its size, and set against HSE06's band edges", "program": "VASP 6.6.1 for the supercells' structures, with our DFT code for their energies, our DFT code for the band edges and the permittivity, and pydefect 0.10.1 for the correction", "known_error": "Twenty-four acceptors' levels were 0.26 eV from measured ones on average, and mostly too deep, and localised holes were up to 0.8 eV too deep; formation energies were 0.5 eV off for Schottky and Frenkel pairs, nearly all in halides, and a like calculation of neutral oxygen vacancies was 0.8 eV off. All those tests but the oxygen vacancies' had VASP's energies for the supercells, and not our DFT code's. The cells weren't relaxed again in our DFT code, which would usually change the energies only slightly. A capture's relaxation and emission peak are more sensitive to that."}, "notes": ["Charges from +3 to −1 were calculated, in a supercell of 60 atoms whose images lie 10.9 Å apart. There, at one mean-value k-point, away from Γ, VASP relaxed 17 defect structures with PBEsol, and then, with r²SCAN, the best at each charge that the defect held. A relaxation stops, often at its first step in the second functional, once it is predicted to gain under 4 meV more in the first or 8 meV in the second, and that gain is counted. One that runs out of steps may have up to 50 meV left. The size correction (after Kumagai and Oba) uses a static permittivity of 4.8 to 5.6 by axis.", "Where Mo has a partly filled d or f shell, its levels are less sure, since r²SCAN misplaces such a shell.", "This Mo has no valence electron left to give once the defect's charge is −1, so at +1 the further holes are on the host's atoms. Only the nearest neighbours are listed, so longer bonds may be left out. HSE06 often makes so wide a gap too narrow, by a few tenths of an eV or, in the widest, by over 2 eV, so levels may lie further from one edge or both than is given, and one just inside the true gap may be missed. The edges' error also passes into the formation energies of charged states, and of those with a shallow or localised carrier.", "The remaining notes are on the crystal's structure and ground state.", "The gap in r²SCAN is typically 20 to 30% too narrow, by our tests."], "caution": "Some of these results are doubtful; see the notes after them.", "structure": {"origin_choice": 2, "cell": {"a": 5.657, "c": 12.62}, "sites": [["K", "4a", 0, 0.25, 0.125], ["Tc", "4b", 0, 0.25, 0.625], ["O", "16f", 0.1198, 0.0314, 0.7024]], "relaxed_in": "r²SCAN", "starting_structure": "a calculated one from the Materials Project"}, "values": {"host_band_gap_eV": 4.77, "stable_charges": [1, 0, -1], "further_charges_may_be_stable": true, "transition_levels": [{"charges": "+1/0", "above_valence_band_eV": null, "below_conduction_band_eV": null}, {"charges": "0/-1", "above_valence_band_eV": 2.73, "below_conduction_band_eV": 2.04, "kind": "hole localised at the defect"}], "formation_energy_with_fermi_level_at_valence_band_top_eV": {"+1": 0.2, "0": 1.42, "-1": 4.15}, "formation_energy_with_fermi_level_in_mid_gap_eV": 1.42, "growth_for_these_energies": {"favours_the_defect": "most", "chemical_potentials_from_elements_at_0_K_eV": {"Mo": -5.03, "Tc": -3.2}, "in_equilibrium_with": ["O₂ gas at 1000 K and 1 bar", "solid K₂Mo₂O₇ from the Materials Project"]}, "unpaired_electrons": {"+1": 0, "0": 1, "-1": 0}, "capture_of_a_carrier": {"charge_before": 0, "captures": "electron", "zero_phonon_line_eV": 2.04, "relaxation_energy_eV": 0.84, "mean_phonon_energy_meV": 68, "huang_rhys_factor": 12.4, "classical_barrier_to_nonradiative_capture_eV": 0.43, "emission_peak_if_radiative_eV": 1.2, "emission_width_at_300_K_eV": 0.61}}, "ground_state": {"method": "r²SCAN", "program": "our DFT code", "energy_above_hull_meV_per_atom": 0, "magnetic_order": "none"}, "notes_on_the_results": {"notes": ["Aligned by the mean electrostatic potential, HSE06's valence-band top lies 0.70 eV below r²SCAN's, and its conduction-band bottom 0.35 eV above r²SCAN's, whose gap is 3.72 eV with the supercell's settings. Unless it is said below, a deep level stays put while those edges move, so its depth changes by that edge's shift.", "The formation energies and levels are from single points in our DFT code with r²SCAN, at the same k-point, on the structures that VASP relaxed: the perfect cell's and the defect's at charges of +3, +2, +1, 0 and −1, and also as the trapped hole distorts it. The elements' energies are our DFT code's too, as the chemical potentials are. The structures, the spins, the orbitals that decide which states count and the relaxation that follows a capture are VASP's. So are r²SCAN's own gap and band edges above, and the energy by which the perfect crystal traps a carrier, which therefore compares only roughly with the energies here.", "The level (+1/0) isn't settled, since if the localised hole comes out too deep, it comes out too near the valence band. The crossing (+1/−1) doesn't depend on that, and lies 1.98 eV above the valence-band top. At the level (0/−1) the hole is localised on a single O (one with 2 K and 1 Mo neighbours). Its energy is taken from the orbital that it empties, in the distorted cell with that orbital filled, since r²SCAN would spread it out, and moves with the valence-band top from r²SCAN to HSE06.", "At a charge of −1, it has 4 O at 1.77 Å, where Tc had 4 O at 1.72 Å. At a charge of +1, it has 4 O at 1.72 to 1.93 Å, where Tc had 4 O at 1.72 Å, and lies 0.7 Å off the site, and 4 O atoms have moved 0.8 to 1.0 Å off their sites, and two O have formed a bond of 1.46 Å. At a charge of +2, with one unpaired electron and 85% of the atoms' spin on two O, it has 2 O at 1.69 Å, where Tc had 4 O at 1.72 Å (of which 2 O are now 2.07 Å away), and lies 0.7 Å off the site, and 3 O atoms have moved 0.9 to 1.1 Å off their sites, and two O have formed a bond of 1.34 Å. At a charge of 0 the defect has the localised hole. 65% of its orbital is on one O, with 22% on another O nearby. The first O's bond to Mo, of 1.77 Å, lengthens by 0.09 Å, and its 2 bonds to K, of 2.68 Å, lengthen by 0.13 Å.", "At a charge of 0 the defect can capture an electron from the conduction-band bottom, which frees 2.04 eV. The atoms then move, by 2.6 amu^½ Å in mass-weighted distance, and give 0.84 eV to phonons, so the emission peaks at 1.20 eV. Of that relaxation, 0.38 eV is the correction for the cell's size, mostly for the ions' polarisation beyond it. The motion and its forces are only those within the cell. By the forces that set off that motion, the phonons' mean energy is 68 meV, and so the Huang–Rhys factor is 12. That makes the band 0.56 eV wide at half its height in the cold, and 0.61 eV at 300 K. The two states' parabolas cross 0.43 eV up, which is the classical barrier to capture without light. Any error in HSE06's gap passes into these energies. Stiff modes rule the phonons' mean energy, so the Huang–Rhys factor is a lower bound. This isn't the light of a transition within Mo's own d or f shells, which wasn't calculated. The electron is taken from its band's edge, though by this method it first traps itself in this crystal, by 0.62 eV, which would lower the zero-phonon line by as much. In our tests in GaN, this method's emission peaks were 0.15 to 0.9 eV too low.", "At a charge of +2 the last hole lies on the host, is repelled by the defect, and is bound by less than the valence-band top moves from r²SCAN to HSE06, so that charge isn't counted. By this method a hole also traps itself in the perfect crystal, by 0.72 eV, so no more than the rest of its depth binds it to the defect. Whether a charge more positive than +1 is stable isn't known, since that turns on an energy that this method can't give.", "These numbers aren't settled, and are only for information. With the Fermi level at the valence-band top, the formation energy came out at −0.28 eV at a charge of +2. Counted from the valence-band top, the runs put the level (+2/+1) at 0.47 eV and the level (+1/0) at 1.23 eV.", "O₂ is taken as no richer than at 1000 K and 1 bar, and all else is at 0 K. With the Fermi level less than 0.62 eV below the conduction-band bottom its energy is below zero, so it would form until it had pushed the Fermi level back.", "The remaining notes are on the crystal's structure and ground state.", "Learned potentials relaxed some other structures of this formula and put them higher, and DFT didn't calculate them, so one may still be lower."]}, "run_times": {"this_property": ["Our DFT code, r²SCAN single point (12 atoms, 4×4×4 k-mesh): 7 s on 4 vCPUs (AMD EPYC).", "Our DFT code, HSE06 single point (12 atoms, 32 k-points): 39 s on 16 vCPUs (AMD EPYC).", "Our DFT code, r²SCAN single point with band energies (12 atoms, 5×5×5 k-mesh, bands at 4 k-points): 7 s on 4 vCPUs (AMD EPYC).", "Our DFT code, r²SCAN DFPT Γ-point phonons, permittivity and Born charges with their ground state (12 atoms, 4×4×4 k-mesh, further k-points of its own for the field's response): 20 s on 16 vCPUs (AMD EPYC).", "pydefect, finite-size charge corrections, 26 runs: 2 to 4 s each on 4 vCPUs, summing to 59 s.", "Our DFT code, r²SCAN single point, 7 runs (60 atoms, 1 k-point): from 18 s (charged cell) to 46 s (spin-polarised, charged cell) on 4 vCPUs (Intel Xeon), summing to 3.2 min.", "Our DFT code, r²SCAN single point with band energies (12 atoms, 5×5×5 k-mesh, bands at 15 k-points): 19 s on 4 vCPUs (Intel Xeon).", "Its runs, timed or not, include those on the perfect crystal, and any on an element, but not those behind its hull of competing phases."]}}